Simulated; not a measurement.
{"formula": "Ba4Bi3SbO12", "space_group": "C2/m", "property": "electric field gradients and quadrupole couplings", "method": {"name": "r²SCAN", "program": "dft", "known_error": "In our tests on 74 crystals, 83 quadrupole couplings of various elements lay typically 10% from the measured ones, and within 25% four times in five, though small ones can be far off."}, "notes": ["The gradients are for atoms at rest. Vzz is the tensor's principal value of largest size. A coupling is the size of eQVzz/h, for the isotope's tabulated quadrupole moment Q (Stone, IAEA, INDC(NDS)-0833, 2021, and for Bi arXiv:2503.19488). A site's number counts its element's sites in the structure's order. The gradients are calculated with harder PAW data than usual, which can change the gradients at elements other than Bi by about a tenth.", "Spin–orbit coupling is left out, which can move the gradients at and beside Bi and Sb. In our tests it moved some heavy elements' by next to nothing, and Bi's in Bi₂Se₃ by over half."], "caution": "Some of these results are doubtful; see the notes after them.", "structure": {"cell": {"a": 10.55, "b": 6.095, "c": 10.618, "beta": 108.92}, "sites": [["Ba", "4i", 0.1297, 0, 0.3831], ["Ba", "4i", 0.3763, 0, 0.1275], ["Bi", "2a", 0, 0, 0], ["Bi", "4i", 0.2473, 0, 0.7482], ["Sb", "2d", 0, 0.5, 0.5], ["O", "4i", 0.0832, 0, 0.843], ["O", "4i", 0.4129, 0, 0.6421], ["O", "8j", 0.1295, 0.2682, 0.5986], ["O", "8j", 0.139, 0.2436, 0.1005]], "relaxed_in": "r²SCAN", "starting_structure": "a guess, made by putting other elements into another crystal's structure, and relaxing or resizing it with learned potentials"}, "values": {"sites": {"Ba1": {"Vzz_1e21_V_per_m2": -4.87, "asymmetry": 0.76, "isotope": "137Ba", "quadrupole_coupling_size_MHz": 27.8, "highest_NQR_line_MHz": 15.2}, "Ba2": {"Vzz_1e21_V_per_m2": -5.97, "asymmetry": 0.52, "isotope": "137Ba", "quadrupole_coupling_size_MHz": 34.1, "highest_NQR_line_MHz": 17.8}, "Bi1": {"Vzz_1e21_V_per_m2": -1.74, "asymmetry": 0.95, "Vzz_axis": "at 45° to its shortest bond (to O)", "isotope": "209Bi", "quadrupole_coupling_size_MHz": 17.7, "highest_NQR_line_MHz": 2.73}, "Bi2": {"Vzz_1e21_V_per_m2": -1.61, "asymmetry": 0.77, "Vzz_axis": "at 19° to its shortest bond (to O)", "isotope": "209Bi", "quadrupole_coupling_size_MHz": 16.5, "highest_NQR_line_MHz": 2.61}, "Sb": {"Vzz_1e21_V_per_m2": -1.16, "asymmetry": 0.08, "isotope": "121Sb", "quadrupole_coupling_size_MHz": 15.2, "highest_NQR_line_MHz": 4.56}, "O1": {"Vzz_1e21_V_per_m2": 10.6, "asymmetry": 0.06, "isotope": "17O", "quadrupole_coupling_size_MHz": 6.55, "highest_NQR_line_MHz": 1.96}, "O2": {"Vzz_1e21_V_per_m2": 9.41, "asymmetry": 0.05, "isotope": "17O", "quadrupole_coupling_size_MHz": 5.83, "highest_NQR_line_MHz": 1.75}, "O3": {"Vzz_1e21_V_per_m2": 9.4, "asymmetry": 0.02, "isotope": "17O", "quadrupole_coupling_size_MHz": 5.82, "highest_NQR_line_MHz": 1.75}, "O4": {"Vzz_1e21_V_per_m2": 10.7, "asymmetry": 0.02, "isotope": "17O", "quadrupole_coupling_size_MHz": 6.61, "highest_NQR_line_MHz": 1.98}}}, "ground_state": {"method": "r²SCAN", "program": "dft", "energy_above_hull_meV_per_atom": 2, "magnetic_order": "none"}, "notes_on_the_results": {"notes": ["By Löwdin's projections, Bi1's p orbital along the axis of Vzz holds 0.57 electrons, and the two across it 0.57 each on average; Bi2's p orbital along the axis of Vzz holds 0.52 electrons, and the two across it 0.52 each on average. These counts move charge from anions to cations, so they compare only between sites with like neighbours, and to about 0.03 electron. In our tests an imbalance of under 0.2 electron followed the gradient poorly.", "Where the asymmetry is near 1, Vzz's sign and axis say little.", "The remaining notes are on the crystal's structure and ground state.", "At its size, the gap in r²SCAN is typically 20 to 40% too narrow, by our tests, and can be under half the real one."]}, "run_times": {"this_property": ["r²SCAN single point with electric field gradients (20 atoms, 108 k-points, 800 eV cutoff): 19 s on 16 vCPUs (AMD EPYC).", "r²SCAN single point (20 atoms, 108 k-points): 11 s on 16 vCPUs (AMD EPYC).", "Together these used 8.0 vCPU-minutes."]}}